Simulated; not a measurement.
{"series": "A molecule breaks one of its bonds on a bare surface (the surface: bare amorphous Al₂O₃)", "what_changes": "the etchant", "about": "These values are gathered from the members' own records, and the series may have further members that aren't given here. A pair of members is compared in the methods that have both. The methods disagree on it if two put it in opposite orders, each by more than any stated margin, and it's otherwise too close to tell if one is within that margin. Signs are counted likewise. A percentage is null where the mean size is within the margin. Agreement between methods doesn't show that they're right.", "quantities": [{"quantity": "the barrier from the lowest earlier minimum on the surface to the saddle, in eV"}, {"quantity": "the largest rise on the whole way from the reactants to the products, any desorption included, in eV"}, {"quantity": "the saddle's energy from the gas, in eV"}, {"quantity": "the adsorption energy, in eV", "methods_and_checks": ["Plane-wave PAW DFT on slabs in VASP 6.6.1, with no zero-point terms. A learned potential proposed the structures, r²SCAN+rVV10 converged them, and any other method is a single point on those. This sort of step hasn't been checked against measurements. Where 17 saddles from the same search were set against experiments, mostly for small molecules on silicon and metals, r²SCAN+rVV10's energy from the gas was off by 0.38 eV on average (70% of their mean size), and too low in 16. These checks, and any counts of repeated searches, are from calculations in our DFT code, another code. The quickest 26 of 28 steps that were searched afresh in both codes had the same sort of outcome, though in one a search found only a part of the path. Their r²SCAN+rVV10 barriers and other energies differed by a mean 0.018 eV (under 2%), and by at most 0.05 eV but for two reaction energies (0.13 and 0.28 eV), whose searches probably found different products. The other 2 weren't compared. RPBE has no dispersion term, so can put a state that dispersion binds, as it does a large adsorbed molecule, far too high. The methods' agreement is therefore also counted without it."], "members": [{"member": "CCl₄", "note": "Its own record lists a doubt.", "r²SCAN+rVV10": -0.68, "HSE06-D3(BJ)": -0.73, "rev-vdW-DF2": -0.63, "RPBE": 0.27}, {"member": "CF₃I", "note": "Its own record lists a doubt.", "r²SCAN+rVV10": -0.57, "HSE06-D3(BJ)": -0.6, "rev-vdW-DF2": -0.51, "RPBE": -0.06}, {"member": "CF₄", "note": "Its own record lists a doubt.", "r²SCAN+rVV10": -0.33, "HSE06-D3(BJ)": -0.21, "rev-vdW-DF2": -0.22, "RPBE": 0.11}, {"member": "CHF₃", "note": "Its own record lists a doubt. At its highest saddle the molecule is also losing an H, so that isn't the saddle of the named bond's plain splitting.", "r²SCAN+rVV10": -0.65, "HSE06-D3(BJ)": -0.52, "rev-vdW-DF2": -0.53, "RPBE": -0.11}, {"member": "CH₂F₂", "note": "Its own record lists a doubt.", "r²SCAN+rVV10": -0.8, "HSE06-D3(BJ)": -0.68, "rev-vdW-DF2": -0.67, "RPBE": -0.23}, {"member": "CH₃Cl", "note": "Its own record lists a doubt.", "r²SCAN+rVV10": -0.85, "HSE06-D3(BJ)": -0.83, "rev-vdW-DF2": -0.77, "RPBE": -0.26}, {"member": "CH₃F", "note": "Its own record lists a doubt.", "r²SCAN+rVV10": -0.96, "HSE06-D3(BJ)": -0.83, "rev-vdW-DF2": -0.82, "RPBE": -0.38}, {"member": "COF₂", "note": "Its own record lists a doubt. Its path starts from an adduct with the surface, whose forming wasn't followed. The gas can also bind as an adduct, at -1.79 eV in r²SCAN+rVV10.", "r²SCAN+rVV10": -0.82}, {"member": "ClF₃", "note": "Its own record lists a doubt.", "r²SCAN+rVV10": -1.17, "HSE06-D3(BJ)": -0.93, "rev-vdW-DF2": -1.03, "RPBE": -0.14}, {"member": "Cl₂", "note": "Its own record lists a doubt.", "r²SCAN+rVV10": -0.7, "HSE06-D3(BJ)": -0.54, "rev-vdW-DF2": -0.66, "RPBE": -0.31}, {"member": "F₂", "note": "Its own record lists a doubt. One of its states has no gap, and so no true spin state.", "r²SCAN+rVV10": -0.23, "HSE06-D3(BJ)": -0.04, "rev-vdW-DF2": -0.25, "RPBE": -0.05}, {"member": "NF₃", "note": "Its own record lists a doubt.", "r²SCAN+rVV10": -0.5, "HSE06-D3(BJ)": -0.42, "rev-vdW-DF2": -0.37, "RPBE": 0.02}, {"member": "PF₃", "note": "Its own record lists a doubt.", "r²SCAN+rVV10": -0.79, "HSE06-D3(BJ)": -0.7, "rev-vdW-DF2": -0.71, "RPBE": -0.22}, {"member": "SF₆", "note": "Its own record lists a doubt.", "r²SCAN+rVV10": -0.41, "HSE06-D3(BJ)": -0.38, "rev-vdW-DF2": -0.31, "RPBE": 0.27}], "agreement": {"margin": 0.03, "all methods but RPBE": {"on_each_member's_sign": {"agree": 13, "disagree": 0}, "on_each_pair's_order": {"agree": 67, "disagree": 3, "too_close_to_tell": 8}}, "all methods": {"on_each_member's_sign": {"agree": 9, "disagree": 3, "too_close_to_tell": 1}, "on_each_pair's_order": {"agree": 49, "disagree": 21, "too_close_to_tell": 8}}, "HSE06-D3(BJ) against r²SCAN+rVV10": {"on_each_member's_sign": {"agree": 13, "disagree": 0}, "on_each_pair's_order": {"agree": 69, "disagree": 3, "too_close_to_tell": 6}, "mean_difference": 0.0946, "mean_absolute_difference_as_percent_of_the_mean_size": 16.1, "mean_absolute_difference_in_changes_between_members_as_percent_of_their_mean_size": 32.1}, "rev-vdW-DF2 against r²SCAN+rVV10": {"on_each_member's_sign": {"agree": 13, "disagree": 0}, "on_each_pair's_order": {"agree": 72, "disagree": 0, "too_close_to_tell": 6}, "mean_difference": 0.0892, "mean_absolute_difference_as_percent_of_the_mean_size": 13.9, "mean_absolute_difference_in_changes_between_members_as_percent_of_their_mean_size": 17.6}, "RPBE against r²SCAN+rVV10": {"on_each_member's_sign": {"agree": 9, "disagree": 3, "too_close_to_tell": 1}, "on_each_pair's_order": {"agree": 55, "disagree": 16, "too_close_to_tell": 7}, "mean_difference": 0.581, "mean_absolute_difference_as_percent_of_the_mean_size": 87.4, "mean_absolute_difference_in_changes_between_members_as_percent_of_their_mean_size": 77.5}}}, {"quantity": "the reaction energy, in eV", "methods_and_checks": ["Plane-wave PAW DFT on slabs in VASP 6.6.1, with no zero-point terms. A learned potential proposed the structures, r²SCAN+rVV10 converged them, and any other method is a single point on those. This sort of step hasn't been checked against measurements. Where 17 saddles from the same search were set against experiments, mostly for small molecules on silicon and metals, r²SCAN+rVV10's energy from the gas was off by 0.38 eV on average (70% of their mean size), and too low in 16. These checks, and any counts of repeated searches, are from calculations in our DFT code, another code. The quickest 26 of 28 steps that were searched afresh in both codes had the same sort of outcome, though in one a search found only a part of the path. Their r²SCAN+rVV10 barriers and other energies differed by a mean 0.018 eV (under 2%), and by at most 0.05 eV but for two reaction energies (0.13 and 0.28 eV), whose searches probably found different products. The other 2 weren't compared. RPBE has no dispersion term, so can put a state that dispersion binds, as it does a large adsorbed molecule, far too high. The methods' agreement is therefore also counted without it. A member's note names its product. In a plain one just one of the gas's bonds has parted, no halogen has taken the site of one of the surface's anions, and no two of those have bonded. A product that has reacted further can lie far lower, and so doesn't compare with plain ones."], "members": [{"member": "CCl₄", "note": "Its own record lists a doubt. Its path ends as CCl₃ (near the surface, with no covalent bond to it) + Cl (on 1 Al), with the surface's Al63–O77 formed, where the CCl₃ is held as a cation, with a Bader charge of +0.7. It's to the lowest product found, which is at another bond or site than the path. The path's own is -0.54 eV in r²SCAN+rVV10. The lowest product also has O50–Al88, Al54–O67 and O56–Al88 formed, and O67–Al75 parted, which its energy includes. The lowest product found with no other bond of the gas parted is CCl₃ (on 1 Al and 1 O) + Cl (on 1 Al).", "r²SCAN+rVV10": -3.22, "HSE06-D3(BJ)": -3.23, "rev-vdW-DF2": -3.04, "RPBE": -1.96}, {"member": "CF₃I", "note": "Its own record lists a doubt. Its path ends as CF₃ (on 1 O) + I (on 1 Al), with the surface's O50–Al88 and O56–Al88 formed, and O67–Al75 parted. It's to the lowest product found, which is at another bond or site than the path. The path's own is -1.86 eV in r²SCAN+rVV10. The lowest product also has O50–Al88 and O56–Al88 formed, and O67–Al75 parted, which its energy includes. The lowest product found with no other bond of the gas parted is another form of CF₃ (on 1 O) + I (on 1 Al).", "r²SCAN+rVV10": -2.93, "HSE06-D3(BJ)": -2.99, "rev-vdW-DF2": -2.69, "RPBE": -1.89}, {"member": "CF₄", "note": "Its own record lists a doubt. Its path ends as CF₃ (on 1 Al and 1 O) + F (on 1 Al). It's to the lowest product found, which is at another bond or site than the path. The path's own is -2.51 eV in r²SCAN+rVV10. The lowest product also has O50–Al88 and O56–Al88 formed, and O67–Al75 parted, which its energy includes. The lowest product found with no other bond of the gas parted is CF₃ (on 1 O) + F (on 1 Al).", "r²SCAN+rVV10": -2.81, "HSE06-D3(BJ)": -2.65, "rev-vdW-DF2": -2.71, "RPBE": -1.99}, {"member": "CHF₃", "note": "Its own record lists a doubt. At its highest saddle the molecule is also losing an H, so that isn't the saddle of the named bond's plain splitting. Its path ends as CF₂ (near the surface, with no covalent bond to it) + F (on 1 Al) + H (on 1 O). It's to the lowest product found, which is at another bond or site than the path. The path's own is -0.32 eV in r²SCAN+rVV10. The lowest product also has O50–Al88, O56–Al72 and O56–Al88 formed, and O42–Al54 and Al54–O56 parted, which its energy includes. The lowest product found with no other bond of the gas parted is CHF₂ (on 1 O) + F (on 1 Al).", "r²SCAN+rVV10": -2.76, "HSE06-D3(BJ)": -2.6, "rev-vdW-DF2": -2.57, "RPBE": -2.0}, {"member": "CH₂F₂", "note": "Its own record lists a doubt. Its path ends as CH₂F (on 1 Al and 1 O) + F (on 1 Al), with the surface's Al58–O82 and Al63–O77 formed, and Al54–O90 parted. It's to the lowest product found, which is at another bond or site than the path. The path's own is -2.06 eV in r²SCAN+rVV10. The lowest product also has O50–Al88 and O56–Al88 formed, and O67–Al75 parted, which its energy includes. The lowest product found with no other bond of the gas parted is another form of CH₂F (on 1 Al and 1 O) + F (on 1 Al).", "r²SCAN+rVV10": -2.94, "HSE06-D3(BJ)": -2.75, "rev-vdW-DF2": -2.81, "RPBE": -2.09}, {"member": "CH₃Cl", "note": "Its own record lists a doubt. Its path ends as CH₃ (on 1 O) + Cl (on 1 Al), with the surface's O50–Al88 and O56–Al88 formed, and O67–Al75 parted. It's to the lowest product found, which is at another bond or site than the path. The path's own is -1.63 eV in r²SCAN+rVV10. The lowest product also has O50–Al88 and O56–Al88 formed, and O67–Al75 parted, which its energy includes. The lowest product found with no other bond of the gas parted is another form of CH₃ (on 1 O) + Cl (on 1 Al).", "r²SCAN+rVV10": -2.4, "HSE06-D3(BJ)": -2.38, "rev-vdW-DF2": -2.32, "RPBE": -1.67}, {"member": "CH₃F", "note": "Its own record lists a doubt. Its path ends as CH₃ (on 1 O) + F (on 1 Al), with the surface's O50–Al88 and O56–Al88 formed, and O67–Al75 parted. It's to the lowest product found, which is at another bond or site than the path. The path's own is -2.12 eV in r²SCAN+rVV10. The lowest product also has O50–Al88 and O56–Al88 formed, and O67–Al75 parted, which its energy includes. The lowest product found with no other bond of the gas parted is another form of CH₃ (on 1 O) + F (on 1 Al).", "r²SCAN+rVV10": -2.87, "HSE06-D3(BJ)": -2.78, "rev-vdW-DF2": -2.8, "RPBE": -2.19}, {"member": "COF₂", "note": "Its own record lists a doubt. Its path starts from an adduct with the surface, whose forming wasn't followed. Its path ends as COF (on 1 Al and 1 O) + F (on 1 Al), with the surface's O71–Al89 parted. It's to the lowest product found, which is at another bond or site than the path. The path's own is -1.87 eV in r²SCAN+rVV10. The lowest product also has O50–Al88, O56–Al88 and Al58–O82 formed, and O67–Al75 and O71–Al89 parted, which its energy includes. The lowest product found with no other bond of the gas parted is another form of COF (on 1 Al and 1 O) + F (on 1 Al).", "r²SCAN+rVV10": -3.3, "HSE06-D3(BJ)": -3.17, "rev-vdW-DF2": -3.11, "RPBE": -2.37}, {"member": "ClF₃", "note": "Its own record lists a doubt. Its path ends as ClF₂ (on 1 Al and 1 O) + F (on 1 Al). Off the path, one of the potential's adsorbed complexes fell in DFT to ClF (on 2 O) + 2 F (each on 1 Al), for a lower reaction energy, of -4.15 eV in r²SCAN+rVV10, which includes any change in the surface's own bonds.", "r²SCAN+rVV10": -3.75, "HSE06-D3(BJ)": -3.62, "rev-vdW-DF2": -3.39, "RPBE": -2.72}, {"member": "Cl₂", "note": "Its own record lists a doubt. Its path ends as Cl (on 1 Al) + Cl (on 1 O), with the surface's Al58–O82 formed. It's to the lowest product found, which is at another bond or site than the path. The path's own is -0.28 eV in r²SCAN+rVV10. The lowest product also has O50–Al88 and O56–Al88 formed, and O67–Al75 parted, which its energy includes. The lowest product found is another form of Cl (on 1 Al) + Cl (on 1 O).", "r²SCAN+rVV10": -1.65, "HSE06-D3(BJ)": -1.61, "rev-vdW-DF2": -1.57, "RPBE": -0.94}, {"member": "F₂", "note": "Its own record lists a doubt. One of its states has no gap, and so no true spin state. Its path ends as F (on 1 Al) + F (on 2 Al), with the surface's Al63–O77 formed, and O67–Al75 parted. It's to the lowest product found, which is at another bond or site than the path. The path's own is -4.37 eV in r²SCAN+rVV10. The lowest product also has Al63–O77 formed, and O53–Al62 and O67–Al75 parted, which its energy includes. The lowest product found is another form of F (on 1 Al) + F (on 2 Al), which leaves two unpaired electrons on the surface's anions.", "r²SCAN+rVV10": -4.72, "HSE06-D3(BJ)": -3.96, "rev-vdW-DF2": -4.48, "RPBE": -4.07}, {"member": "NF₃", "note": "Its own record lists a doubt. Its path ends as 2 F (each on 1 Al) + NF (on 2 Al and 2 O), with the surface's Al63–O77 formed, and Al54–O90 parted. That has reacted further, for -4.21 eV in r²SCAN+rVV10, and the value is to the lowest product found that hasn't. The lowest product found with no other bond of the gas parted is F (on 1 Al) + NF₂ (on 1 O).", "r²SCAN+rVV10": -2.86, "HSE06-D3(BJ)": -2.7, "rev-vdW-DF2": -2.63, "RPBE": -2.07}, {"member": "PF₃", "note": "Its own record lists a doubt. Its path ends as F (on 1 Al) + PF₂ (on 1 O). It's to the lowest product found, which is at another bond or site than the path. The path's own is -2.26 eV in r²SCAN+rVV10. The lowest product also has O50–Al88 and O56–Al88 formed, and O67–Al75 parted, which its energy includes. The lowest product found with no other bond of the gas parted is F (on 1 Al) + PF₂ (on 1 Al and 1 O).", "r²SCAN+rVV10": -2.68, "HSE06-D3(BJ)": -2.59, "rev-vdW-DF2": -2.56, "RPBE": -1.78}, {"member": "SF₄", "note": "Its own record lists a doubt. The value isn't for a plain product, since two of the gas's bonds have parted or stretched by over a fifth. Its path ends as F (on 1 Al) + SF₃ (on 1 O). It's to the lowest product found, which is at another bond or site than the path. The path's own is -2.24 eV in r²SCAN+rVV10. The lowest product also has O71–Al89 parted, which its energy includes. The lowest product found with the following fragments is F (on 1 Al) + SF₃ (on 1 Al and 1 O). The lowest product found with just one bond parted gives -2.23 eV in r²SCAN+rVV10, but has a poor site or pose, and from a better one its fragments parted further as DFT relaxed them.", "r²SCAN+rVV10": -3.52, "HSE06-D3(BJ)": -3.41, "rev-vdW-DF2": -3.16, "RPBE": -2.51}, {"member": "SF₆", "note": "The product that was found isn't a plain one, since F101 has taken O71's site. Its reaction energy is -2.72 eV in r²SCAN+rVV10."}], "agreement": {"margin": 0.03, "all methods but RPBE": {"on_each_member's_sign": {"agree": 14, "disagree": 0}, "on_each_pair's_order": {"agree": 83, "disagree": 4, "too_close_to_tell": 4}}, "all methods": {"on_each_member's_sign": {"agree": 14, "disagree": 0}, "on_each_pair's_order": {"agree": 74, "disagree": 12, "too_close_to_tell": 5}}, "HSE06-D3(BJ) against r²SCAN+rVV10": {"on_each_member's_sign": {"agree": 14, "disagree": 0}, "on_each_pair's_order": {"agree": 86, "disagree": 1, "too_close_to_tell": 4}, "mean_difference": 0.141, "mean_absolute_difference_as_percent_of_the_mean_size": 5.0, "mean_absolute_difference_in_changes_between_members_as_percent_of_their_mean_size": 22.6}, "rev-vdW-DF2 against r²SCAN+rVV10": {"on_each_member's_sign": {"agree": 14, "disagree": 0}, "on_each_pair's_order": {"agree": 84, "disagree": 2, "too_close_to_tell": 5}, "mean_difference": 0.184, "mean_absolute_difference_as_percent_of_the_mean_size": 6.1, "mean_absolute_difference_in_changes_between_members_as_percent_of_their_mean_size": 14.6}, "RPBE against r²SCAN+rVV10": {"on_each_member's_sign": {"agree": 14, "disagree": 0}, "on_each_pair's_order": {"agree": 77, "disagree": 9, "too_close_to_tell": 5}, "mean_difference": 0.869, "mean_absolute_difference_as_percent_of_the_mean_size": 28.7, "mean_absolute_difference_in_changes_between_members_as_percent_of_their_mean_size": 26.2}}}]}